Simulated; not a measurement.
{"formula": "Ag3Sc(PO4)2", "space_group": "C2/m", "property": "quasiparticle band gap", "method": {"name": "G₀W₀ from r²SCAN with the DFT code's correction for the incomplete basis, without phonons or spin–orbit coupling, but for the values that name the coupling", "program": "The DFT code, with the basis correction from", "known_error": "In our tests on 29 compounds of Ag, G₀W₀ from r²SCAN with the basis correction and the self-energy's diagonal alone missed 16 measured band gaps by 0.2 eV on average (by 7% in the median) and by 0.4 at worst, and was too wide in 4 and too narrow in 12. It lay from 0.27 eV below to 0.70 eV above the 13 measured optical gaps, which excitons can lower, and differed from them by 9% in the median. Spin–orbit coupling was included in those tests."}, "notes": ["For the gap with spin–orbit coupling, each band edge is moved as the coupling moves it in r²SCAN.", "Excitons absorb light below this gap: by some tens of meV in a covalent semiconductor, by up to several tenths of an eV in an oxide, and by 1 to 4 eV where molecular ions or separate groups, such as NO₂⁻ or VO₄³⁻, hold them.", "Coordinates of k are in the reciprocal axes of the conventional cell."], "values": {"band_gap_eV": 4.14, "gap_type": "indirect", "valence_top_at": "zone-boundary point k = (0.5, 0.5, −0.5)", "conduction_bottom_at": "Γ", "least_direct_gap_eV": 4.29, "least_direct_gap_at": "Γ", "numerical_error_eV": 0.25, "quasiparticle_weight_at_valence_top": 0.77, "quasiparticle_weight_at_conduction_bottom": 0.82, "gap_between_the_same_states_in_r²SCAN_eV": 2.13, "gap_between_the_same_states_with_bare_exchange_eV": 11.4, "band_gap_with_spin_orbit_eV": 4.11, "least_direct_gap_with_spin_orbit_eV": 4.25}, "structure": {"cell": {"a": 8.801, "b": 5.48, "c": 7.385, "beta": 96.54}, "sites": [["Ag", "2a", 0, 0, 0], ["Ag", "4i", 0.3621, 0, 0.8425], ["Sc", "2c", 0, 0, 0.5], ["P", "4i", 0.3312, 0, 0.2879], ["O", "4i", 0.2209, 0, 0.4317], ["O", "4i", 0.2422, 0, 0.095], ["O", "8j", 0.0632, 0.2728, 0.6958]], "relaxed_in": "r²SCAN", "starting_structure": "a calculated one, made by putting other elements into a structure from the Materials Project or the Crystallography Open Database and relaxing it with the learned potential PET-OMat"}, "ground_state": {"method": "r²SCAN", "program": "dft", "energy_above_hull_meV_per_atom": 17, "band_gap_eV": 2.13, "magnetic_order": "none"}, "notes_on_the_results": {"notes": ["On 36 k-points, with the screening and the empty bands cut off at 100 eV, G₀W₀'s gap is an unconverged 3.59 eV between the final edge states. Extrapolating the mesh, from 18 and 36 points, changes that by −0.01 eV. The DFT code's own correction for the incomplete basis, taken from two further runs on that finer mesh, one without it and one with it and with the program's own choice of bands and screening cutoff, changes it by +0.55 eV. An edge lies between the mesh's points, where the correction is interpolated. The numerical error is about ±0.25 eV, mostly from the basis. The basis's share of that error isn't measured for this crystal, but is taken as 40% of the correction, and at least 0.25 eV.", "The compact d levels of Ag converge very slowly with the basis in GW, so where they form a band edge, the gap rests on the DFT code's correction for that basis, and may be off by a few tenths of an eV.", "As is usual, this G₀W₀ takes only the self-energy's diagonal, and linearises the quasiparticle equation. The weights Z are from the runs without the basis correction.", "The DFT code gives the quasiparticle levels and their correction for the basis, and our own scripts extrapolate them in k-points and interpolate them onto a denser mesh of k-points."]}, "run_times": {"this_property": ["G₀W₀@r²SCAN quasiparticle energies with their ground state (14 atoms, 18 k-points, 465 bands, 100 eV screening cutoff): 22 s on 4 vCPUs (Intel Xeon).", "G₀W₀@r²SCAN quasiparticle energies with their ground state (14 atoms, 36 k-points, 465 bands, 100 eV screening cutoff): 16 s on 16 vCPUs (Intel Xeon).", "r²SCAN single point with band energies (14 atoms, 63 k-points, bands at 15 k-points): 3 s on one H100 GPU.", "G₀W₀@r²SCAN quasiparticle energies without the basis correction, with their ground state (14 atoms, 36 k-points, 465 bands, 100 eV screening cutoff): 91 s on 4 vCPUs (Intel Xeon).", "G₀W₀@r²SCAN quasiparticle energies with the basis correction, with their ground state (14 atoms, 36 k-points, 319 bands, 101 eV screening cutoff): 1.7 min on 4 vCPUs (Intel Xeon).", "r²SCAN+SOC single point with band energies (14 atoms, 63 k-points, with a search for the band edges over many further k-points): 32 s on 16 vCPUs (Intel Xeon).", "Together these used 27 vCPU-minutes and 3 s of an H100."]}}